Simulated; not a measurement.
{"formula": "TmTe", "space_group": "Fm-3m", "property": "the gap and the moments in a hybrid functional", "method": {"name": "a hybrid functional, starting from the crystal as relaxed in r²SCAN+U (U = 5 eV on Tm)", "program": "dft", "settings": {"hybrid": "B3LYP"}, "run_in": "B3LYP", "as_run": ["The DFT code calculated the crystal as relaxed in r²SCAN+U, with no atom moved and in its magnetic order, in B3LYP, which has 20% exact exchange at every range, with parameters fitted to molecules."], "in_general": "Bands and any moments are made self-consistent in the hybrid from the ground state's magnetic order, with atoms held and without spin–orbit coupling. The less a crystal screens, the more exact exchange it needs. In our tests against 125 nonmagnetic solids' measured gaps, HSE06 was mostly nearer where PBE0 gave under 5 eV, which averaged 0.5 too wide. PBE0 was nearer above. Beyond 6.5 eV both fell short. The DFT code gives the levels and the moments, and our own scripts find the band edges among them.", "caveats": ["Spin–orbit coupling, which is left out, may narrow this gap. In our tests on 257 tellurides, pooled over methods from PBE and r²SCAN to hybrids and G₀W₀, it took 0.2 eV off the gap in the median, and up to 0.6.", "Its ground states have the 4f electrons of Tm in the valence, without multiplets, so a moment is a spin moment alone. The real Tm²⁺ ion also has a larger orbital moment."]}, "notes": ["The DFT code calculated the crystal as relaxed in r²SCAN+U, with no atom moved and in its magnetic order, in B3LYP, which has 20% exact exchange at every range, with parameters fitted to molecules."], "structure": {"cell": {"a": 6.372}, "sites": [["Tm", "4a", 0, 0, 0], ["Te", "4b", 0.5, 0.5, 0.5]], "relaxed_in": "r²SCAN+U (U = 5 eV on Tm)", "starting_structure": "a measured one from the Crystallography Open Database"}, "values": {"band_gap_by_B3LYP_in_eV": 1.01}, "notes_on_the_results": {"notes": ["Band gap (B3LYP): 1.01 eV, from the top of the valence bands at Γ in the minority spin to the bottom of the conduction bands at X in the other. The least direct gap within one spin is 1.35 eV, at X. Spin–orbit coupling, which is left out, may narrow this gap. In our tests on 257 tellurides, pooled over methods from PBE and r²SCAN to hybrids and G₀W₀, it took 0.2 eV off the gap in the median, and up to 0.6. r²SCAN+U's own gap is 0.45 eV, and its least direct gap within one spin is 0.90 eV.", "Moments in B3LYP: Tm 1.01 (1.01 before) μB, with a net moment of 1.00 μB per formula unit."]}, "run_times": {"this_calculation": ["B3LYP single point (2 atoms, 5×5×5 k-mesh, spin-polarised): 19 s on 16 vCPUs (Intel Xeon).", "B3LYP single point with band energies (2 atoms, 5×5×5 k-mesh, bands at 3 k-points, spin-polarised): 31 s on 16 vCPUs (Intel Xeon).", "Together these used 13 vCPU-minutes."]}}